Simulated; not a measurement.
{"formula": "KCdPdF6", "space_group": "Imma", "property": "relaxed structure and formation energy", "method": {"name": "r²SCAN", "program": "dft", "known_error": "On oxides and halides in our tests, it missed measured formation enthalpies by 0.07 eV per atom and volumes by 1% on average. Its competing phases and elements may have used any of our builds. Put on one zero, their energies agreed within 0.13 meV per atom in nine of ten, but about one magnetic run in fifty ended in another state."}, "notes": ["A learned potential took the relaxation's first steps, and DFT finished it. No distortion of lower symmetry was looked for, except any that an order of spins or orbitals brings, so the crystal may be unstable against one.", "The hull is built from a list of measured and predicted phases of these elements, in the same method. Most of those were relaxed by a learned potential and then loosely by DFT, which in a few left the potential's cell as it was.", "In our tests the cohesive energies of 22 transition metals missed by 0.4 eV per atom on average, and a compound carries its elements' errors in proportion.", "A label such as F1 counts that element's sites, in the structure's order.", "The formation energy is relative to bcc K, hcp Cd, fcc Pd (ferromagnetic in r²SCAN, unlike the real metal; the moments lower that metal by about 10 meV per Pd atom) and F₂ molecules.", "Our list of phases has no other structure of this formula, so none was compared.", "Its gap is called direct or indirect in the zone of the magnetic cell, which is twice as large as the crystal's primitive cell and folds its bands.", "r²SCAN can choose the wrong magnetic order, or give one to a crystal that really has none."], "caution": "Some of these results are doubtful; see the notes after them.", "values": {"formation_energy_eV_per_atom": -2.182, "energy_above_hull_meV_per_atom": 53, "cohesive_energy_eV_per_atom": 3.44, "band_gap_eV": 1.48, "gap_is_direct": true, "least_direct_gap_eV": 1.48, "density_g_per_cm3": 4.46, "volume_Å3_per_atom": 15.39, "magnetic_order": "antiferromagnetic", "kind_of_order_is_decided_in_this_method": true, "net_moment_μB_per_formula_unit": 0.0, "dimensions_of_bonding": 3, "is_polar": false, "nearest_neighbours_Å": {"Pd–F": 1.95, "Cd–F": 2.16, "K–F": 2.74}, "neighbours": {"K": "9 F (4 at 2.74, 1 at 2.90 and 4 at 3.04 Å)", "Cd": "8 F (2 at 2.16, 2 at 2.38 and 4 at 2.52 Å)", "Pd": "6 F (4 at 1.95 and 2 at 2.14 Å) [PdF₆ octahedron, angles 79 to 101°]", "F1": "2 Pd at 2.14 Å (126° apart) and 2 Cd at 2.38 Å", "F2": "2 Cd at 2.16 Å (111° apart) and 1 K at 2.90 Å", "F3": "1 Pd at 1.95 Å, 1 Cd at 2.52 Å and 2 K at 2.74 and 3.04 Å"}, "shortest_distances_of_other_pairs_Å": {"Cd–Cd": 3.56, "Cd–Pd": 3.65, "Pd–Pd": 3.81}, "lowest_mixture_of_other_formulas": [{"formula": "K2PdF6", "space_group": "P-3m1", "share_of_atoms": 0.5, "formation_energy_eV_per_atom": -2.335, "structure_is_from": "the Materials Project"}, {"formula": "CdF2", "space_group": "Fm-3m", "share_of_atoms": 0.333, "formation_energy_eV_per_atom": -2.495, "structure_is_from": "the Materials Project"}, {"formula": "PdF2", "space_group": "Pa-3", "share_of_atoms": 0.167, "formation_energy_eV_per_atom": -1.412, "structure_is_from": "the Materials Project"}], "energy_above_that_mixture_meV_per_atom": 53}, "structure": {"cell": {"a": 7.123, "b": 7.625, "c": 10.198}, "sites": [["K", "4e", 0, 0.25, 0.6542], ["Cd", "4c", 0.25, 0.25, 0.25], ["Pd", "4a", 0, 0, 0], ["F", "4e", 0, 0.25, 0.0954], ["F", "4e", 0, 0.25, 0.3696], ["F", "16j", 0.1929, 0.0364, 0.8668]], "relaxed_in": "r²SCAN", "before_relaxation": {"source": "a calculated one from the Alexandria database", "space_group": "Imma", "cell": {"a": 7.214, "b": 7.917, "c": 10.325}, "sites": [["K", "4e", 0, 0.25, 0.6484], ["Cd", "4c", 0.25, 0.25, 0.25], ["Pd", "4a", 0, 0, 0], ["F", "4e", 0, 0.25, 0.0799], ["F", "4e", 0, 0.25, 0.368], ["F", "16j", 0.1944, 0.0309, 0.8661]]}}, "notes_on_the_results": {"notes": ["Through its 8 F, Cd shares edges with 2 Cd and 4 Pd. Through its 6 F, Pd shares edges with 4 Cd, and corners with 2 Pd (Pd–F–Pd 126°). That count leaves out K.", "The PdF₂ in the mixture lies 2 meV per atom below its usual form, which is in space group P4_2/mnm (COD 2310524).", "Without a U, the gap in r²SCAN of a compound with moments on an open d shell can be several times too narrow."]}, "run_times": {"relaxation_and_ground_state": ["The learned potential PET-MAD, first guess at the structure, which DFT may not use (18 atoms): 11 s on 4 vCPUs (AMD EPYC).", "r²SCAN single point, 4 runs (18 atoms): from 10 s (4×4×4 k-mesh, light settings) to 32 s (4×4×4 k-mesh, spin-polarised, light settings) on 4 vCPUs (Intel Xeon), summing to 93 s.", "r²SCAN single point, 11 runs (spin-polarised): from 12 s (36 atoms, 36 k-points, light settings) to 92 s (72 atoms, 16 k-points, light settings) on 16 vCPUs, summing to 6.4 min.", "r²SCAN relaxation, 3 runs (spin-polarised): from 13 s (18 atoms, 4×4×4 k-mesh, 5 steps) to 21 s (36 atoms, 24 k-points, 6 steps) on 16 vCPUs, summing to 52 s.", "r²SCAN single point with band energies, 2 runs (36 atoms, 72 k-points, spin-polarised): 31 s (bands at 9 k-points) and 74 s (bands at 43 k-points) on 16 vCPUs (Intel Xeon).", "Together these used 2.5 vCPU-hours."]}}